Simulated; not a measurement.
{"material": "amorphous Dy₂Mg₂O₅ on GaN", "family": "amorphous insulators on GaN and silicon carbide", "design": {"channel": "GaN", "host": "Dy", "guest": "Mg", "share": 0.5, "nitrogen": 0}, "what": "one periodic stack of amorphous Dy₂Mg₂O₅ and GaN(0001), with two interfaces", "formula": "Dy26Ga120Mg26H18N120O74", "method": "Quenched from the melt with the learned potential PET-MAD, and partly relaxed in r²SCAN (our DFT code) with the channel's inner planes held. The barriers use this stack's line-up, HSE06 edges for the channel, and dielectric-dependent PBE0 edges for the vibrating glass. The channel is two mirrored halves, whose backs are capped with hydrogen and face each other across a gap.", "check_against_measurements": {"summary": "Barriers for holes were compared with 18 photoemission values from three groups, mostly of simple oxides on GaN. A change of insulator within one group's values was 0.63 eV off, against 1.03 eV for predicting no change, but among the metal oxides alone it was hardly better than predicting no change. Barriers for electrons failed the same check (1.6 eV off, no better than no change), and oxynitrides, the interface's own dipole and the other properties are unchecked.", "properties": {"barrier for holes": {"bar": "missed, with an error in a change of 0.63 eV, where 0.5 was allowed and predicting no change gives 1.03", "least_change_taken_as_resolved": "0.65 eV"}}, "failed": {"barrier for electrons": "an error in a change of 1.63 eV, against a bar of 0.50 and 1.60 for predicting no change"}}, "known_limit": "Against 12 measured cases on GaN and SiC, ten of this method's conduction edges were within about 0.8 eV, as often high as low. MgO's was about 3 eV too low, and that of an oxide of Al and Ti 1.5 eV too high. So a change in the barrier for electrons between insulators was no better than predicting none. Where our DFT code holds a lanthanide's 4f shell in the core, it uses pslibrary's PAW files with an added f projector. That projector was set by agreement with VASP, so a repeat in VASP isn't wholly independent.", "caveats": ["The learned potential treated Dy as Y. DFT has Dy with its 4f shell in the core, so the edges leave out any 4f levels.", "By our own rule, a cell is partly crystallised if its cations' strongest Bragg peak is over half a perfect crystal's. Glassy ones have 0.15 to 0.4 of it, and some lie between.", "The hybrid's gaps of these glasses can miss those of real films by about 2 eV either way. Silica's is 9.9 eV against a measured 8.9 (Afanas'ev and Stesmans, 2000), and MgO's barriers on GaN are 2.3 eV for holes and 0.1 for electrons, against a measured 1.2 and 2.8 (Supardan and colleagues, 2019)."], "against_photoemission": "This very pair wasn't compared. In the check's MgO on GaN, the insulator's conduction edge over the channel's valence edge is 2.91 eV below one group's measured value, and the barrier for holes is 1.12 eV above one group's measured value. This design may miss by another amount.", "quench_ps": 13.8, "partly_crystallised": false, "strongest_bragg_peak_of_the_cations": 0.249, "barriers_ev": {"electrons": 1.531, "holes": 0.902}, "r2scan_gap_at_one_k_point_ev": 2.064, "largest_force_left_ev_angstrom": 0.085, "structure_from_learned_potential": {"lattice_angstrom": [[9.567, 5.524, 0.0], [-9.567, 5.524, 0.0], [0.0, 0.0, 47.134]], "sites_fractional": [["Ga", 0.0033, 0.5002, 0.5932], ["Ga", 0.1709, 0.8348, 0.5953], ["Ga", 0.9981, 0.9998, 0.5951], ["Ga", 0.1617, 0.3291, 0.5977], ["Ga", 0.3374, 0.6691, 0.5864], ["Ga", 0.3371, 0.1682, 0.5969], ["Ga", 0.5024, 0.4982, 0.5993], ["Ga", 0.6701, 0.8319, 0.5951], ["Ga", 0.5015, 0.0062, 0.5956], ["Ga", 0.6739, 0.339, 0.5948], ["Ga", 0.8388, 0.6688, 0.5957], ["Ga", 0.8338, 0.166, 0.5976], ["N", 0.1704, 0.6694, 0.5801], ["N", 0.3351, 0.0023, 0.5817], ["N", 0.1695, 0.1688, 0.5828], ["N", 0.3333, 0.4975, 0.5837], ["N", 0.5036, 0.8384, 0.5816], ["N", 0.5029, 0.3359, 0.5825], ["N", 0.6666, 0.6627, 0.5824], ["N", 0.832, 0.0, 0.5812], ["N", 0.6697, 0.1686, 0.582], ["N", 0.839, 0.5042, 0.5807], ["N", 0.0044, 0.8349, 0.5817], ["N", 0.0, 0.3305, 0.5819], ["Ga", 0.1652, 0.6673, 0.5387], ["Ga", 0.3337, 0.0008, 0.5404], ["Ga", 0.1673, 0.1667, 0.541], ["Ga", 0.3334, 0.4965, 0.5401], ["Ga", 0.5032, 0.8369, 0.5393], ["Ga", 0.5003, 0.3335, 0.541], ["Ga", 0.6665, 0.6654, 0.5409], ["Ga", 0.8337, 0.0007, 0.5403], ["Ga", 0.6682, 0.1675, 0.5406], ["Ga", 0.8334, 0.5007, 0.5398], ["Ga", 0.0002, 0.8334, 0.5404], ["Ga", 0.9998, 0.3318, 0.5405], ["N", 0.0, 0.5, 0.5266], ["N", 0.1667, 0.8333, 0.5266], ["N", 0.0, 0.0, 0.5266], ["N", 0.1667, 0.3333, 0.5266], ["N", 0.3333, 0.6667, 0.5266], ["N", 0.3333, 0.1667, 0.5266], ["N", 0.5, 0.5, 0.5266], ["N", 0.6667, 0.8333, 0.5266], ["N", 0.5, 0.0, 0.5266], ["N", 0.6667, 0.3333, 0.5266], ["N", 0.8333, 0.6667, 0.5266], ["N", 0.8333, 0.1667, 0.5266], ["Ga", 0.0, 0.5, 0.4851], ["Ga", 0.1667, 0.8333, 0.4851], ["Ga", 0.0, 0.0, 0.4851], ["Ga", 0.1667, 0.3333, 0.4851], ["Ga", 0.3333, 0.6667, 0.4851], ["Ga", 0.3333, 0.1667, 0.4851], ["Ga", 0.5, 0.5, 0.4851], ["Ga", 0.6667, 0.8333, 0.4851], ["Ga", 0.5, 0.0, 0.4851], ["Ga", 0.6667, 0.3333, 0.4851], ["Ga", 0.8333, 0.6667, 0.4851], ["Ga", 0.8333, 0.1667, 0.4851], ["N", 0.1667, 0.6667, 0.4715], ["N", 0.3333, 1.0, 0.4715], ["N", 0.1667, 0.1667, 0.4715], ["N", 0.3333, 0.5, 0.4715], ["N", 0.5, 0.8333, 0.4715], ["N", 0.5, 0.3333, 0.4715], ["N", 0.6667, 0.6667, 0.4715], ["N", 0.8333, 1.0, 0.4715], ["N", 0.6667, 0.1667, 0.4715], ["N", 0.8333, 0.5, 0.4715], ["N", 0.0, 0.8333, 0.4715], ["N", 1.0, 0.3333, 0.4715], ["Ga", 0.1667, 0.6667, 0.43], ["Ga", 0.3333, 1.0, 0.43], ["Ga", 0.1667, 0.1667, 0.43], ["Ga", 0.3333, 0.5, 0.43], ["Ga", 0.5, 0.8333, 0.43], ["Ga", 0.5, 0.3333, 0.43], ["Ga", 0.6667, 0.6667, 0.43], ["Ga", 0.8333, 1.0, 0.43], ["Ga", 0.6667, 0.1667, 0.43], ["Ga", 0.8333, 0.5, 0.43], ["Ga", 0.0, 0.8333, 0.43], ["Ga", 1.0, 0.3333, 0.43], ["N", 0.0, 0.5, 0.4164], ["N", 0.1667, 0.8333, 0.4164], ["N", 0.0, 0.0, 0.4164], ["N", 0.1667, 0.3333, 0.4164], ["N", 0.3333, 0.6667, 0.4164], ["N", 0.3333, 0.1667, 0.4164], ["N", 0.5, 0.5, 0.4164], ["N", 0.6667, 0.8333, 0.4164], ["N", 0.5, 0.0, 0.4164], ["N", 0.6667, 0.3333, 0.4164], ["N", 0.8333, 0.6667, 0.4164], ["N", 0.8333, 0.1667, 0.4164], ["Ga", 0.0, 0.5, 0.3749], ["Ga", 0.1667, 0.8333, 0.3749], ["Ga", 0.0, 0.0, 0.3749], ["Ga", 0.1667, 0.3333, 0.3749], ["Ga", 0.3333, 0.6667, 0.3749], ["Ga", 0.3333, 0.1667, 0.3749], ["Ga", 0.5, 0.5, 0.3749], ["Ga", 0.6667, 0.8333, 0.3749], ["Ga", 0.5, 0.0, 0.3749], ["Ga", 0.6667, 0.3333, 0.3749], ["Ga", 0.8333, 0.6667, 0.3749], ["Ga", 0.8333, 0.1667, 0.3749], ["N", 0.1667, 0.6667, 0.3613], ["N", 0.3333, 1.0, 0.3613], ["N", 0.1667, 0.1667, 0.3613], ["N", 0.3333, 0.5, 0.3613], ["N", 0.5, 0.8333, 0.3613], ["N", 0.5, 0.3333, 0.3613], ["N", 0.6667, 0.6667, 0.3613], ["N", 0.8333, 1.0, 0.3613], ["N", 0.6667, 0.1667, 0.3613], ["N", 0.8333, 0.5, 0.3613], ["N", 0.0, 0.8333, 0.3613], ["N", 1.0, 0.3333, 0.3613], ["H", 0.3333, 1.0, 0.3396], ["H", 0.1667, 0.1667, 0.3396], ["H", 0.3333, 0.5, 0.3396], ["H", 0.5, 0.8333, 0.3396], ["H", 0.6667, 0.6667, 0.3396], ["H", 0.6667, 0.1667, 0.3396], ["H", 0.8333, 0.5, 0.3396], ["H", 0.0, 0.8333, 0.3396], ["H", 1.0, 0.3333, 0.3396], ["Ga", 0.0006, 0.499, 0.0021], ["Ga", 0.1682, 0.8307, 0.9989], ["Ga", 0.0023, 0.9985, 0.0013], ["Ga", 0.1675, 0.3347, 0.001], ["Ga", 0.3356, 0.6642, 0.9989], ["Ga", 0.3356, 0.1663, 0.0004], ["Ga", 0.5028, 0.5033, 0.9985], ["Ga", 0.6705, 0.8357, 0.0076], ["Ga", 0.5014, 0.9997, 0.9995], ["Ga", 0.6688, 0.3351, 0.0009], ["Ga", 0.8393, 0.6681, 0.998], ["Ga", 0.8329, 0.1705, 0.0004], ["N", 0.1726, 0.6679, 0.0136], ["N", 0.3343, 0.9969, 0.0134], ["N", 0.1684, 0.1667, 0.0138], ["N", 0.3373, 0.5011, 0.0135], ["N", 0.5009, 0.8322, 0.0134], ["N", 0.5021, 0.3378, 0.0134], ["N", 0.6713, 0.6679, 0.0127], ["N", 0.836, 0.0035, 0.0144], ["N", 0.665, 0.1657, 0.014], ["N", 0.8333, 0.5027, 0.0144], ["N", 0.0026, 0.8316, 0.0135], ["N", 0.9999, 0.3317, 0.0148], ["Ga", 0.1678, 0.6674, 0.0549], ["Ga", 0.333, 0.9993, 0.0548], ["Ga", 0.1676, 0.1669, 0.0552], ["Ga", 0.3341, 0.5002, 0.0549], ["Ga", 0.4979, 0.8331, 0.0557], ["Ga", 0.5003, 0.3339, 0.0548], ["Ga", 0.6674, 0.6643, 0.0554], ["Ga", 0.8355, 0.0025, 0.0562], ["Ga", 0.6663, 0.1666, 0.0552], ["Ga", 0.8333, 0.5005, 0.0553], ["Ga", 0.0004, 0.8323, 0.0549], ["Ga", 0.0002, 0.3332, 0.0556], ["N", 0.0, 0.5, 0.0687], ["N", 0.1667, 0.8333, 0.0687], ["N", 0.0, 0.0, 0.0687], ["N", 0.1667, 0.3333, 0.0687], ["N", 0.3333, 0.6667, 0.0687], ["N", 0.3333, 0.1667, 0.0687], ["N", 0.5, 0.5, 0.0687], ["N", 0.6667, 0.8333, 0.0687], ["N", 0.5, 0.0, 0.0687], ["N", 0.6667, 0.3333, 0.0687], ["N", 0.8333, 0.6667, 0.0687], ["N", 0.8333, 0.1667, 0.0687], ["Ga", 0.0, 0.5, 0.1102], ["Ga", 0.1667, 0.8333, 0.1102], ["Ga", 0.0, 0.0, 0.1102], ["Ga", 0.1667, 0.3333, 0.1102], ["Ga", 0.3333, 0.6667, 0.1102], ["Ga", 0.3333, 0.1667, 0.1102], ["Ga", 0.5, 0.5, 0.1102], ["Ga", 0.6667, 0.8333, 0.1102], ["Ga", 0.5, 0.0, 0.1102], ["Ga", 0.6667, 0.3333, 0.1102], ["Ga", 0.8333, 0.6667, 0.1102], ["Ga", 0.8333, 0.1667, 0.1102], ["N", 0.1667, 0.6667, 0.1238], ["N", 0.3333, 1.0, 0.1238], ["N", 0.1667, 0.1667, 0.1238], ["N", 0.3333, 0.5, 0.1238], ["N", 0.5, 0.8333, 0.1238], ["N", 0.5, 0.3333, 0.1238], ["N", 0.6667, 0.6667, 0.1238], ["N", 0.8333, 1.0, 0.1238], ["N", 0.6667, 0.1667, 0.1238], ["N", 0.8333, 0.5, 0.1238], ["N", 0.0, 0.8333, 0.1238], ["N", 1.0, 0.3333, 0.1238], ["Ga", 0.1667, 0.6667, 0.1653], ["Ga", 0.3333, 1.0, 0.1653], ["Ga", 0.1667, 0.1667, 0.1653], ["Ga", 0.3333, 0.5, 0.1653], ["Ga", 0.5, 0.8333, 0.1653], ["Ga", 0.5, 0.3333, 0.1653], ["Ga", 0.6667, 0.6667, 0.1653], ["Ga", 0.8333, 1.0, 0.1653], ["Ga", 0.6667, 0.1667, 0.1653], ["Ga", 0.8333, 0.5, 0.1653], ["Ga", 0.0, 0.8333, 0.1653], ["Ga", 1.0, 0.3333, 0.1653], ["N", 0.0, 0.5, 0.1789], ["N", 0.1667, 0.8333, 0.1789], ["N", 0.0, 0.0, 0.1789], ["N", 0.1667, 0.3333, 0.1789], ["N", 0.3333, 0.6667, 0.1789], ["N", 0.3333, 0.1667, 0.1789], ["N", 0.5, 0.5, 0.1789], ["N", 0.6667, 0.8333, 0.1789], ["N", 0.5, 0.0, 0.1789], ["N", 0.6667, 0.3333, 0.1789], ["N", 0.8333, 0.6667, 0.1789], ["N", 0.8333, 0.1667, 0.1789], ["Ga", 0.0, 0.5, 0.2204], ["Ga", 0.1667, 0.8333, 0.2204], ["Ga", 0.0, 0.0, 0.2204], ["Ga", 0.1667, 0.3333, 0.2204], ["Ga", 0.3333, 0.6667, 0.2204], ["Ga", 0.3333, 0.1667, 0.2204], ["Ga", 0.5, 0.5, 0.2204], ["Ga", 0.6667, 0.8333, 0.2204], ["Ga", 0.5, 0.0, 0.2204], ["Ga", 0.6667, 0.3333, 0.2204], ["Ga", 0.8333, 0.6667, 0.2204], ["Ga", 0.8333, 0.1667, 0.2204], ["N", 0.1667, 0.6667, 0.234], ["N", 0.3333, 1.0, 0.234], ["N", 0.1667, 0.1667, 0.234], ["N", 0.3333, 0.5, 0.234], ["N", 0.5, 0.8333, 0.234], ["N", 0.5, 0.3333, 0.234], ["N", 0.6667, 0.6667, 0.234], ["N", 0.8333, 1.0, 0.234], ["N", 0.6667, 0.1667, 0.234], ["N", 0.8333, 0.5, 0.234], ["N", 0.0, 0.8333, 0.234], ["N", 1.0, 0.3333, 0.234], ["H", 0.3333, 1.0, 0.2556], ["H", 0.1667, 0.1667, 0.2556], ["H", 0.3333, 0.5, 0.2556], ["H", 0.5, 0.8333, 0.2556], ["H", 0.6667, 0.6667, 0.2556], ["H", 0.6667, 0.1667, 0.2556], ["H", 0.8333, 0.5, 0.2556], ["H", 0.0, 0.8333, 0.2556], ["H", 1.0, 0.3333, 0.2556], ["O", 0.3263, 0.649, 0.8439], ["Mg", 0.6652, 0.1666, 0.9437], ["Mg", 0.9847, 0.1338, 0.6586], ["O", 0.3101, 0.4838, 0.6905], ["Dy", 0.0027, 0.3643, 0.8818], ["O", 0.4514, 0.4926, 0.8185], ["O", 0.4485, 0.0921, 0.7484], ["Mg", 0.6062, 0.089, 0.7712], ["O", 0.2962, 0.5988, 0.7838], ["O", 0.2474, 0.9097, 0.6934], ["O", 0.3384, 0.8213, 0.9104], ["O", 0.6704, 0.0215, 0.7393], ["O", 0.2288, 0.707, 0.7341], ["Dy", 0.2984, 0.0194, 0.7841], ["Dy", 0.1199, 0.1887, 0.7612], ["Mg", 0.4161, 0.2993, 0.8235], ["Dy", 0.7585, 0.8977, 0.7269], ["O", 0.6045, 0.7664, 0.7979], ["Mg", 0.489, 0.6572, 0.6945], ["Mg", 0.9748, 0.829, 0.77], ["O", 0.5126, 0.9888, 0.9602], ["Mg", 0.3168, 0.4794, 0.9401], ["O", 0.0362, 0.4632, 0.6903], ["O", 0.9951, 0.5076, 0.9645], ["O", 0.4221, 0.7813, 0.6774], ["O", 0.0854, 0.7252, 0.8671], ["O", 0.6966, 0.4887, 0.911], ["Dy", 0.6871, 0.674, 0.9261], ["O", 0.5664, 0.2545, 0.8237], ["O", 0.7451, 0.3049, 0.7522], ["Dy", 0.6294, 0.3306, 0.8698], ["Dy", 0.344, 0.9997, 0.9326], ["Dy", 0.1891, 0.4853, 0.7285], ["O", 0.959, 0.5116, 0.9094], ["Mg", 0.247, 0.0709, 0.7105], ["O", 0.1753, 0.0122, 0.9139], ["O", 0.5033, 0.014, 0.6351], ["O", 0.9279, 0.6779, 0.7428], ["O", 0.1541, 0.3297, 0.6382], ["Dy", 0.6783, 0.6696, 0.8303], ["Dy", 0.8788, 0.5119, 0.6599], ["Dy", 0.0564, 0.8863, 0.6598], ["O", 0.6105, 0.6805, 0.8767], ["O", 0.76, 0.133, 0.7979], ["O", 0.1624, 0.3423, 0.9624], ["Dy", 0.5633, 0.3064, 0.7308], ["Mg", 0.8073, 0.5211, 0.7691], ["Dy", 0.804, 0.9262, 0.8829], ["Mg", 0.7642, 0.9567, 0.7969], ["O", 0.9361, 0.1516, 0.8977], ["O", 0.8264, 0.168, 0.9614], ["O", 0.6497, 0.8102, 0.6334], ["Mg", 0.2587, 0.7113, 0.8751], ["O", 0.1596, 0.0113, 0.749], ["O", 0.5123, 0.5235, 0.9585], ["O", 0.8326, 0.1502, 0.6363], ["Mg", 0.8854, 0.6122, 0.8872], ["Mg", 0.4901, 0.8297, 0.9357], ["O", 0.9823, 0.9877, 0.9629], ["O", 0.1835, 0.8273, 0.6341], ["Dy", 0.3795, 0.4985, 0.871], ["O", 0.8464, 0.6734, 0.6349], ["O", 0.3585, 0.1643, 0.9624], ["O", 0.2368, 0.1643, 0.8033], ["O", 0.1132, 0.0515, 0.8617], ["Mg", 0.0872, 0.893, 0.8806], ["O", 0.815, 0.3082, 0.8594], ["Dy", 0.5457, 0.2138, 0.6609], ["Mg", 0.089, 0.7406, 0.7164], ["Mg", 0.7532, 0.2785, 0.82], ["Dy", 0.9972, 0.1629, 0.9416], ["O", 0.8293, 0.9377, 0.8369], ["O", 0.8349, 0.0538, 0.6915], ["O", 0.7805, 0.5555, 0.8521], ["O", 0.4191, 0.313, 0.8652], ["O", 0.6367, 0.5116, 0.749], ["O", 0.5414, 0.18, 0.9124], ["Mg", 0.2379, 0.731, 0.7743], ["Mg", 0.3409, 0.8864, 0.659], ["O", 0.3345, 0.3577, 0.9127], ["Mg", 0.2497, 0.1869, 0.8877], ["O", 0.3486, 0.6622, 0.9592], ["O", 0.1285, 0.1051, 0.6829], ["O", 0.9851, 0.9939, 0.6333], ["O", 0.8445, 0.6752, 0.9584], ["Dy", 0.8104, 0.2312, 0.713], ["O", 0.7033, 0.3577, 0.6333], ["O", 0.7218, 0.3953, 0.6951], ["O", 0.1634, 0.8263, 0.9591], ["O", 0.519, 0.7348, 0.733], ["O", 0.8336, 0.6814, 0.7988], ["O", 0.9522, 0.6998, 0.6866], ["O", 0.5899, 0.0881, 0.6907], ["O", 0.4956, 0.497, 0.6389], ["Dy", 0.1937, 0.5318, 0.6586], ["O", 0.0343, 0.519, 0.6312], ["O", 0.229, 0.5345, 0.9027], ["O", 0.9019, 0.4523, 0.7988], ["O", 0.3562, 0.1761, 0.6358], ["O", 0.677, 0.335, 0.962], ["O", 0.9004, 0.7988, 0.9026], ["O", 0.0, 0.2886, 0.7405], ["Dy", 0.9725, 0.64, 0.8234], ["Mg", 0.9136, 0.3009, 0.7769], ["Mg", 0.6779, 0.6669, 0.6503], ["Dy", 0.4443, 0.9015, 0.7213], ["Dy", 0.1551, 0.6344, 0.9352], ["Mg", 0.8364, 0.4929, 0.9428], ["O", 0.1263, 0.8044, 0.793], ["Dy", 0.4999, 0.3351, 0.9354], ["Mg", 0.7821, 0.6107, 0.7124], ["O", 0.0717, 0.2905, 0.7965], ["Mg", 0.0168, 0.8623, 0.9409], ["Mg", 0.2328, 0.4626, 0.8149], ["O", 0.4172, 0.2403, 0.6956], ["O", 0.158, 0.3485, 0.8528], ["O", 0.6869, 0.7053, 0.6923], ["Dy", 0.0523, 0.1409, 0.8304], ["Dy", 0.4853, 0.5767, 0.7674], ["O", 0.6707, 0.862, 0.9231], ["Dy", 0.6603, 0.9765, 0.6586], ["Dy", 0.3115, 0.3064, 0.6649], ["O", 0.3031, 0.3852, 0.7487], ["O", 0.4194, 0.9036, 0.7877], ["Mg", 0.4329, 0.7586, 0.81], ["O", 0.8948, 0.9614, 0.7663]]}, "structure_after_r2scan": {"lattice_angstrom": [[9.567, 5.524, 0.0], [-9.567, 5.524, 0.0], [0.0, 0.0, 47.134]], "sites_fractional": [["Ga", 0.9996, 0.4969, 0.594], ["Ga", 0.1674, 0.832, 0.5955], ["Ga", 0.9953, 0.9972, 0.595], ["Ga", 0.1581, 0.3273, 0.5981], ["Ga", 0.3355, 0.6671, 0.5868], ["Ga", 0.3335, 0.1655, 0.5968], ["Ga", 0.4988, 0.495, 0.5993], ["Ga", 0.6671, 0.8289, 0.5948], ["Ga", 0.4982, 0.0035, 0.5952], ["Ga", 0.6704, 0.3364, 0.5951], ["Ga", 0.8351, 0.6658, 0.5956], ["Ga", 0.8295, 0.1622, 0.5976], ["N", 0.1674, 0.6661, 0.5805], ["N", 0.3315, 0.9995, 0.5815], ["N", 0.1664, 0.1671, 0.5828], ["N", 0.3306, 0.4953, 0.5835], ["N", 0.5014, 0.8364, 0.5813], ["N", 0.4999, 0.3331, 0.5824], ["N", 0.6635, 0.6599, 0.5821], ["N", 0.8294, 0.9977, 0.5811], ["N", 0.6668, 0.1667, 0.5819], ["N", 0.8363, 0.5015, 0.5809], ["N", 0.0013, 0.8324, 0.5816], ["N", 0.9964, 0.3277, 0.5821], ["Ga", 0.1647, 0.667, 0.5391], ["Ga", 0.3331, 0.0006, 0.5405], ["Ga", 0.1669, 0.1666, 0.5412], ["Ga", 0.3331, 0.4961, 0.5404], ["Ga", 0.5028, 0.8365, 0.5394], ["Ga", 0.5, 0.3333, 0.5412], ["Ga", 0.6662, 0.6649, 0.5409], ["Ga", 0.8332, 0.0005, 0.5404], ["Ga", 0.6677, 0.1673, 0.5408], ["Ga", 0.8332, 0.5004, 0.5401], ["Ga", 0.9998, 0.8332, 0.5406], ["Ga", 0.9992, 0.3314, 0.5408], ["N", 0.0, 0.5, 0.5266], ["N", 0.1667, 0.8333, 0.5266], ["N", 0.0, 0.0, 0.5266], ["N", 0.1667, 0.3333, 0.5266], ["N", 0.3333, 0.6667, 0.5266], ["N", 0.3333, 0.1667, 0.5266], ["N", 0.5, 0.5, 0.5266], ["N", 0.6667, 0.8333, 0.5266], ["N", 0.5, 0.0, 0.5266], ["N", 0.6667, 0.3333, 0.5266], ["N", 0.8333, 0.6667, 0.5266], ["N", 0.8333, 0.1667, 0.5266], ["Ga", 0.0, 0.5, 0.4851], ["Ga", 0.1667, 0.8333, 0.4851], ["Ga", 0.0, 0.0, 0.4851], ["Ga", 0.1667, 0.3333, 0.4851], ["Ga", 0.3333, 0.6667, 0.4851], ["Ga", 0.3333, 0.1667, 0.4851], ["Ga", 0.5, 0.5, 0.4851], ["Ga", 0.6667, 0.8333, 0.4851], ["Ga", 0.5, 0.0, 0.4851], ["Ga", 0.6667, 0.3333, 0.4851], ["Ga", 0.8333, 0.6667, 0.4851], ["Ga", 0.8333, 0.1667, 0.4851], ["N", 0.1667, 0.6667, 0.4715], ["N", 0.3333, 1.0, 0.4715], ["N", 0.1667, 0.1667, 0.4715], ["N", 0.3333, 0.5, 0.4715], ["N", 0.5, 0.8333, 0.4715], ["N", 0.5, 0.3333, 0.4715], ["N", 0.6667, 0.6667, 0.4715], ["N", 0.8333, 1.0, 0.4715], ["N", 0.6667, 0.1667, 0.4715], ["N", 0.8333, 0.5, 0.4715], ["N", 0.0, 0.8333, 0.4715], ["N", 1.0, 0.3333, 0.4715], ["Ga", 0.1667, 0.6667, 0.43], ["Ga", 0.3333, 1.0, 0.43], ["Ga", 0.1667, 0.1667, 0.43], ["Ga", 0.3333, 0.5, 0.43], ["Ga", 0.5, 0.8333, 0.43], ["Ga", 0.5, 0.3333, 0.43], ["Ga", 0.6667, 0.6667, 0.43], ["Ga", 0.8333, 1.0, 0.43], ["Ga", 0.6667, 0.1667, 0.43], ["Ga", 0.8333, 0.5, 0.43], ["Ga", 0.0, 0.8333, 0.43], ["Ga", 1.0, 0.3333, 0.43], ["N", 0.0, 0.5, 0.4164], ["N", 0.1667, 0.8333, 0.4164], ["N", 0.0, 0.0, 0.4164], ["N", 0.1667, 0.3333, 0.4164], ["N", 0.3333, 0.6667, 0.4164], ["N", 0.3333, 0.1667, 0.4164], ["N", 0.5, 0.5, 0.4164], ["N", 0.6667, 0.8333, 0.4164], ["N", 0.5, 0.0, 0.4164], ["N", 0.6667, 0.3333, 0.4164], ["N", 0.8333, 0.6667, 0.4164], ["N", 0.8333, 0.1667, 0.4164], ["Ga", 0.0, 0.5, 0.3749], ["Ga", 0.1667, 0.8333, 0.3749], ["Ga", 0.0, 0.0, 0.3749], ["Ga", 0.1667, 0.3333, 0.3749], ["Ga", 0.3333, 0.6667, 0.3749], ["Ga", 0.3333, 0.1667, 0.3749], ["Ga", 0.5, 0.5, 0.3749], ["Ga", 0.6667, 0.8333, 0.3749], ["Ga", 0.5, 0.0, 0.3749], ["Ga", 0.6667, 0.3333, 0.3749], ["Ga", 0.8333, 0.6667, 0.3749], ["Ga", 0.8333, 0.1667, 0.3749], ["N", 0.1667, 0.6667, 0.3613], ["N", 0.3333, 1.0, 0.3613], ["N", 0.1667, 0.1667, 0.3613], ["N", 0.3333, 0.5, 0.3613], ["N", 0.5, 0.8333, 0.3613], ["N", 0.5, 0.3333, 0.3613], ["N", 0.6667, 0.6667, 0.3613], ["N", 0.8333, 1.0, 0.3613], ["N", 0.6667, 0.1667, 0.3613], ["N", 0.8333, 0.5, 0.3613], ["N", 0.0, 0.8333, 0.3613], ["N", 1.0, 0.3333, 0.3613], ["H", 0.3333, 1.0, 0.3396], ["H", 0.1667, 0.1667, 0.3396], ["H", 0.3333, 0.5, 0.3396], ["H", 0.5, 0.8333, 0.3396], ["H", 0.6667, 0.6667, 0.3396], ["H", 0.6667, 0.1667, 0.3396], ["H", 0.8333, 0.5, 0.3396], ["H", 0.0, 0.8333, 0.3396], ["H", 1.0, 0.3333, 0.3396], ["Ga", 0.9978, 0.4989, 0.0015], ["Ga", 0.1655, 0.8311, 0.9984], ["Ga", 0.9998, 0.9986, 0.001], ["Ga", 0.1643, 0.3337, 0.0006], ["Ga", 0.3321, 0.6634, 0.9986], ["Ga", 0.3334, 0.1663, 0.9999], ["Ga", 0.4999, 0.5031, 0.9982], ["Ga", 0.6689, 0.8366, 0.0067], ["Ga", 0.4986, 0.9995, 0.9992], ["Ga", 0.6663, 0.3351, 0.0006], ["Ga", 0.837, 0.6684, 0.9978], ["Ga", 0.8314, 0.1708, 0.9993], ["N", 0.1697, 0.6681, 0.0133], ["N", 0.3319, 0.9971, 0.0132], ["N", 0.1664, 0.1665, 0.0136], ["N", 0.3345, 0.5006, 0.0133], ["N", 0.4986, 0.8319, 0.0131], ["N", 0.4997, 0.3376, 0.0132], ["N", 0.6689, 0.6682, 0.0125], ["N", 0.8341, 0.0044, 0.0141], ["N", 0.6637, 0.1658, 0.0136], ["N", 0.831, 0.5028, 0.0142], ["N", 0.0005, 0.8319, 0.0133], ["N", 0.9975, 0.3318, 0.0145], ["Ga", 0.1673, 0.6674, 0.0546], ["Ga", 0.3326, 0.9992, 0.0545], ["Ga", 0.1673, 0.1671, 0.0549], ["Ga", 0.3336, 0.5001, 0.0547], ["Ga", 0.4977, 0.8331, 0.0554], ["Ga", 0.4999, 0.334, 0.0546], ["Ga", 0.6672, 0.6646, 0.0551], ["Ga", 0.8352, 0.0027, 0.0558], ["Ga", 0.6664, 0.1667, 0.0548], ["Ga", 0.8329, 0.5005, 0.055], ["Ga", 0.0003, 0.8324, 0.0547], ["Ga", 0.9997, 0.3331, 0.0553], ["N", 0.0, 0.5, 0.0687], ["N", 0.1667, 0.8333, 0.0687], ["N", 0.0, 0.0, 0.0687], ["N", 0.1667, 0.3333, 0.0687], ["N", 0.3333, 0.6667, 0.0687], ["N", 0.3333, 0.1667, 0.0687], ["N", 0.5, 0.5, 0.0687], ["N", 0.6667, 0.8333, 0.0687], ["N", 0.5, 0.0, 0.0687], ["N", 0.6667, 0.3333, 0.0687], ["N", 0.8333, 0.6667, 0.0687], ["N", 0.8333, 0.1667, 0.0687], ["Ga", 0.0, 0.5, 0.1102], ["Ga", 0.1667, 0.8333, 0.1102], ["Ga", 0.0, 0.0, 0.1102], ["Ga", 0.1667, 0.3333, 0.1102], ["Ga", 0.3333, 0.6667, 0.1102], ["Ga", 0.3333, 0.1667, 0.1102], ["Ga", 0.5, 0.5, 0.1102], ["Ga", 0.6667, 0.8333, 0.1102], ["Ga", 0.5, 0.0, 0.1102], ["Ga", 0.6667, 0.3333, 0.1102], ["Ga", 0.8333, 0.6667, 0.1102], ["Ga", 0.8333, 0.1667, 0.1102], ["N", 0.1667, 0.6667, 0.1238], ["N", 0.3333, 1.0, 0.1238], ["N", 0.1667, 0.1667, 0.1238], ["N", 0.3333, 0.5, 0.1238], ["N", 0.5, 0.8333, 0.1238], ["N", 0.5, 0.3333, 0.1238], ["N", 0.6667, 0.6667, 0.1238], ["N", 0.8333, 1.0, 0.1238], ["N", 0.6667, 0.1667, 0.1238], ["N", 0.8333, 0.5, 0.1238], ["N", 0.0, 0.8333, 0.1238], ["N", 1.0, 0.3333, 0.1238], ["Ga", 0.1667, 0.6667, 0.1653], ["Ga", 0.3333, 1.0, 0.1653], ["Ga", 0.1667, 0.1667, 0.1653], ["Ga", 0.3333, 0.5, 0.1653], ["Ga", 0.5, 0.8333, 0.1653], ["Ga", 0.5, 0.3333, 0.1653], ["Ga", 0.6667, 0.6667, 0.1653], ["Ga", 0.8333, 1.0, 0.1653], ["Ga", 0.6667, 0.1667, 0.1653], ["Ga", 0.8333, 0.5, 0.1653], ["Ga", 0.0, 0.8333, 0.1653], ["Ga", 1.0, 0.3333, 0.1653], ["N", 0.0, 0.5, 0.1789], ["N", 0.1667, 0.8333, 0.1789], ["N", 0.0, 0.0, 0.1789], ["N", 0.1667, 0.3333, 0.1789], ["N", 0.3333, 0.6667, 0.1789], ["N", 0.3333, 0.1667, 0.1789], ["N", 0.5, 0.5, 0.1789], ["N", 0.6667, 0.8333, 0.1789], ["N", 0.5, 0.0, 0.1789], ["N", 0.6667, 0.3333, 0.1789], ["N", 0.8333, 0.6667, 0.1789], ["N", 0.8333, 0.1667, 0.1789], ["Ga", 0.0, 0.5, 0.2204], ["Ga", 0.1667, 0.8333, 0.2204], ["Ga", 0.0, 0.0, 0.2204], ["Ga", 0.1667, 0.3333, 0.2204], ["Ga", 0.3333, 0.6667, 0.2204], ["Ga", 0.3333, 0.1667, 0.2204], ["Ga", 0.5, 0.5, 0.2204], ["Ga", 0.6667, 0.8333, 0.2204], ["Ga", 0.5, 0.0, 0.2204], ["Ga", 0.6667, 0.3333, 0.2204], ["Ga", 0.8333, 0.6667, 0.2204], ["Ga", 0.8333, 0.1667, 0.2204], ["N", 0.1667, 0.6667, 0.234], ["N", 0.3333, 1.0, 0.234], ["N", 0.1667, 0.1667, 0.234], ["N", 0.3333, 0.5, 0.234], ["N", 0.5, 0.8333, 0.234], ["N", 0.5, 0.3333, 0.234], ["N", 0.6667, 0.6667, 0.234], ["N", 0.8333, 1.0, 0.234], ["N", 0.6667, 0.1667, 0.234], ["N", 0.8333, 0.5, 0.234], ["N", 0.0, 0.8333, 0.234], ["N", 1.0, 0.3333, 0.234], ["H", 0.3333, 1.0, 0.2556], ["H", 0.1667, 0.1667, 0.2556], ["H", 0.3333, 0.5, 0.2556], ["H", 0.5, 0.8333, 0.2556], ["H", 0.6667, 0.6667, 0.2556], ["H", 0.6667, 0.1667, 0.2556], ["H", 0.8333, 0.5, 0.2556], ["H", 0.0, 0.8333, 0.2556], ["H", 1.0, 0.3333, 0.2556], ["O", 0.3156, 0.6465, 0.844], ["Mg", 0.6582, 0.1649, 0.9436], ["Mg", 0.9726, 0.1249, 0.6588], ["O", 0.2918, 0.4717, 0.6908], ["Dy", 0.9941, 0.3595, 0.8815], ["O", 0.4398, 0.4894, 0.8178], ["O", 0.4291, 0.084, 0.7478], ["Mg", 0.5858, 0.0801, 0.7724], ["O", 0.2806, 0.5925, 0.7838], ["O", 0.2285, 0.895, 0.693], ["O", 0.3303, 0.8213, 0.91], ["O", 0.6488, 0.0127, 0.7399], ["O", 0.2166, 0.7046, 0.7355], ["Dy", 0.2783, 0.0137, 0.7838], ["Dy", 0.1065, 0.1854, 0.7607], ["Mg", 0.4044, 0.2953, 0.8237], ["Dy", 0.7363, 0.8882, 0.7274], ["O", 0.5913, 0.7633, 0.7978], ["Mg", 0.4708, 0.6457, 0.6946], ["Mg", 0.9602, 0.8193, 0.7685], ["O", 0.5041, 0.9886, 0.96], ["Mg", 0.3078, 0.4775, 0.9398], ["O", 0.051, 0.5148, 0.6918], ["O", 0.9877, 0.5052, 0.964], ["O", 0.3955, 0.7583, 0.6748], ["O", 0.0728, 0.7233, 0.8669], ["O", 0.6897, 0.4897, 0.9109], ["Dy", 0.6798, 0.6732, 0.9265], ["O", 0.5579, 0.2542, 0.8243], ["O", 0.7224, 0.2936, 0.7535], ["Dy", 0.6231, 0.3329, 0.8695], ["Dy", 0.3352, 1.0, 0.9317], ["Dy", 0.1797, 0.4869, 0.7292], ["O", 0.9508, 0.5097, 0.9089], ["Mg", 0.2314, 0.0581, 0.7107], ["O", 0.1645, 0.0128, 0.9131], ["O", 0.4962, 0.0079, 0.6344], ["O", 0.917, 0.6634, 0.7424], ["O", 0.1475, 0.3292, 0.638], ["Dy", 0.6646, 0.6639, 0.8297], ["Dy", 0.8678, 0.5054, 0.6605], ["Dy", 0.0452, 0.8778, 0.6602], ["O", 0.5996, 0.6825, 0.8768], ["O", 0.7445, 0.125, 0.798], ["O", 0.1554, 0.3373, 0.9621], ["Dy", 0.5467, 0.2997, 0.7305], ["Mg", 0.792, 0.5103, 0.7688], ["Dy", 0.779, 0.9159, 0.8828], ["Mg", 0.7534, 0.9514, 0.7971], ["O", 0.9278, 0.1444, 0.8961], ["O", 0.8234, 0.1659, 0.9602], ["O", 0.6401, 0.8019, 0.6327], ["Mg", 0.2478, 0.7121, 0.8745], ["O", 0.1427, 0.0068, 0.7493], ["O", 0.5063, 0.5223, 0.9583], ["O", 0.8203, 0.1392, 0.6363], ["Mg", 0.8776, 0.6125, 0.887], ["Mg", 0.4783, 0.8272, 0.9361], ["O", 0.9756, 0.9857, 0.9628], ["O", 0.1752, 0.8225, 0.6342], ["Dy", 0.3691, 0.4996, 0.8708], ["O", 0.8381, 0.6672, 0.6346], ["O", 0.3521, 0.1642, 0.962], ["O", 0.2273, 0.1676, 0.8019], ["O", 0.1382, 0.0565, 0.8576], ["Mg", 0.0778, 0.8954, 0.8793], ["O", 0.8084, 0.3074, 0.8592], ["Dy", 0.5352, 0.205, 0.661], ["Mg", 0.0674, 0.7014, 0.713], ["Mg", 0.742, 0.2727, 0.8201], ["Dy", 0.9949, 0.1588, 0.9401], ["O", 0.8231, 0.9299, 0.8371], ["O", 0.8167, 0.044, 0.6921], ["O", 0.7688, 0.5541, 0.8523], ["O", 0.4179, 0.3223, 0.8653], ["O", 0.6235, 0.5097, 0.7471], ["O", 0.533, 0.1791, 0.912], ["Mg", 0.2185, 0.7246, 0.7754], ["Mg", 0.3334, 0.8854, 0.6593], ["O", 0.323, 0.3544, 0.9126], ["Mg", 0.2474, 0.1884, 0.8865], ["O", 0.3383, 0.6591, 0.959], ["O", 0.1161, 0.0971, 0.6826], ["O", 0.9776, 0.9883, 0.633], ["O", 0.8394, 0.675, 0.9581], ["Dy", 0.78, 0.2099, 0.7147], ["O", 0.694, 0.3519, 0.6334], ["O", 0.7075, 0.3626, 0.6947], ["O", 0.1573, 0.8263, 0.9585], ["O", 0.4964, 0.7244, 0.7327], ["O", 0.8138, 0.6686, 0.7978], ["O", 0.925, 0.6922, 0.6864], ["O", 0.5591, 0.0594, 0.6898], ["O", 0.489, 0.4901, 0.6388], ["Dy", 0.1957, 0.545, 0.659], ["O", 0.0234, 0.5111, 0.632], ["O", 0.2198, 0.5328, 0.9024], ["O", 0.891, 0.4466, 0.7987], ["O", 0.3481, 0.171, 0.6356], ["O", 0.6699, 0.3334, 0.9616], ["O", 0.8896, 0.8022, 0.9018], ["O", 0.9848, 0.2886, 0.7394], ["Dy", 0.9562, 0.6335, 0.8231], ["Mg", 0.8994, 0.2936, 0.777], ["Mg", 0.6692, 0.661, 0.6505], ["Dy", 0.4212, 0.8914, 0.722], ["Dy", 0.1464, 0.6334, 0.9343], ["Mg", 0.8289, 0.4911, 0.9424], ["O", 0.1073, 0.7994, 0.7934], ["Dy", 0.4918, 0.3345, 0.9345], ["Mg", 0.768, 0.6152, 0.7139], ["O", 0.0545, 0.2795, 0.7965], ["Mg", 0.0093, 0.8614, 0.9402], ["Mg", 0.2181, 0.4536, 0.8141], ["O", 0.4042, 0.2299, 0.6951], ["O", 0.1485, 0.3439, 0.8526], ["O", 0.6701, 0.7026, 0.6923], ["Dy", 0.0437, 0.1343, 0.8306], ["Dy", 0.4714, 0.5703, 0.7675], ["O", 0.6582, 0.8586, 0.9242], ["Dy", 0.6479, 0.965, 0.6584], ["Dy", 0.2987, 0.2995, 0.6648], ["O", 0.2907, 0.3817, 0.7492], ["O", 0.4016, 0.8982, 0.7879], ["Mg", 0.4189, 0.7542, 0.8097], ["O", 0.8755, 0.9503, 0.7653]]}, "definitions": "The barrier for holes is the channel's valence edge less the insulator's, and that for electrons is the insulator's conduction edge less the channel's. By our own rule, the glass's valence edge passes over one filled level for every 20 anions, which in oxides usually puts it 0.2 to 0.7 eV under the highest, and with nitrogen can put it further. Its conduction edge passes over up to as many empty levels that are spread over fewer than ten atoms.", "run_times": ["r²SCAN and HSE06 on the channel's crystal in our DFT code (4 atoms): 11 s on 16 vCPUs (Intel Xeon).", "melt, quench and vibrations of the glass with PET-MAD, 6 runs (108 atoms): 1,722 to 2,283 s each on 4 vCPUs (AMD EPYC).", "r²SCAN relaxation of the glass in our DFT code, 6 runs (108 atoms): 106 to 347 s each on 16 vCPUs (AMD EPYC, Intel Xeon).", "levels of the glass in our DFT code, once with HSE06 and twice with dielectric-dependent PBE0, 6 runs (108 atoms): 247 to 714 s each on 16 vCPUs (AMD EPYC, Intel Xeon).", "melt and quench of the insulator on the channel with PET-MAD, 10 runs (294 atoms): 1,310 to 3,561 s each on 16 vCPUs (AMD EPYC).", "r²SCAN relaxation of the stack in our DFT code, 10 runs (384 atoms): 302 to 1,383 s each on 16 vCPUs (AMD EPYC, Intel Xeon)."]}